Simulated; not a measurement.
{"property": "migration barrier, by several methods", "host": "SiC", "host_structure": "3C", "defect": "interstitial Fe", "charge": 0, "unpaired_electrons": 2, "definition": "The highest point of the lowest path that was found on which the guest can travel without end in at least one direction, counted from the defect's lowest form (a form is a relaxed local minimum), at a fixed charge and spin. As for diffusion in equilibrium, the path needn't pass through that form, though a guest that starts there has to get out of it first. The guest may take a host atom's site while that atom stays beside it (within 3.3 Å for the lowest form, unless the path has a lower one, and about 4.7 Å on the way, or 0.3 Å more in the larger cell). It leaves out the energy to form the defect, and any trapping at others. That path is r²SCAN's, for travel in all three dimensions. A rough first look in r²SCAN tried the charges +3, +2, +1 and 0. This one was taken as the lowest of those over part of the gap. It needn't be the stable one at a given Fermi level.", "in_every_method": "The structures are r²SCAN's, in fixed supercells on the host's r²SCAN lattice, and the other methods' values are at those. A method shares the doubts of those that it builds on. There is no zero-point, thermal or spin–orbit term, and the two functionals have no added dispersion term. The number of unpaired electrons is held.", "check_against_measurements": "Only the two functionals were set against measurements of anything like this defect. The search can miss a lower form or path, which no later method would mend, and a measured barrier can include trapping or be along a harder direction.", "methods": [{"method": "r²SCAN", "program": "dft", "how": "Plane-wave PAW DFT, on the host's r²SCAN lattice, with the supercell fixed and all atoms free. Forms were relaxed from many starts and joined by climbing-image elastic bands, in r²SCAN at 420 eV, in 128 sites with one mean-value k-point. The search then went on from its low forms and hops in 250 sites with one mean-value k-point. In all it took 140 relaxations and 82 bands in r²SCAN. r²SCAN's barrier is from single points on the deciding structures, at 520 eV with 2×2×2 k-points. Those runs were made earlier, and aren't among the times below.", "known_error": "It missed 10 loosely measured barriers of interstitials, most in nitrides, by 0.43 eV on average (at worst 1.15 too low).", "barrier_eV": 2.86}, {"method": "HSE06", "program": "dft", "how": "r²SCAN's value, plus the change from r²SCAN to HSE06 in self-consistent single points, in 128 sites at 520 eV with one mean-value k-point.", "known_error": "With its own structures it did about as well as r²SCAN on those.", "barrier_eV": 2.65}, {"method": "RPA+ on r²SCAN's orbitals", "program": "dft", "how": "r²SCAN's value, plus the change from r²SCAN to exact exchange with random-phase correlation and a local short-range correction, evaluated once on r²SCAN's orbitals. That is for the whole cell of 128 sites at 500 eV, without the cores' correlation, at the one k-point (½, ½, 0).", "known_error": "It wasn't checked on this sort of defect, and was no nearer than r²SCAN to other guests' measured barriers. Another k-point moved its change by up to 0.24 eV in a test with a small gap, and by 0.03 or less in four others.", "barrier_eV": 2.88, "each_run_with_its_scf": ["30.9 minutes on 32 vCPUs, with 31 GiB", "31.0 minutes on 32 vCPUs, with 31 GiB"]}, {"method": "RPA+ on HSE06's orbitals", "program": "dft", "how": "HSE06's value, plus the change from HSE06 to exact exchange with random-phase correlation and a local short-range correction, evaluated once on HSE06's orbitals. That is for the whole cell of 128 sites at 500 eV, without the cores' correlation, at the one k-point (½, ½, 0).", "known_error": "It wasn't checked on this sort of defect, and was no nearer than r²SCAN to other guests' measured barriers. Other k-points moved its change by up to 0.05 eV in five hops in Si and Ge.", "barrier_eV": 2.86, "each_run_with_its_scf": ["47.1 minutes on 60 vCPUs, with 50 GiB", "55.3 minutes on 60 vCPUs, with 50 GiB"]}, {"method": "CCSD(T) embedded in RPA+", "program": "dft", "how": "The value in RPA+ on HSE06's orbitals, plus the change when coupled cluster with singles, doubles and perturbative triples replaces it for 48 electrons on and around 1 Fe, 4 C and 6 Si, in the same cell and at the same k-point. It keeps about 8 to 11 virtual natural orbitals for each occupied one, with an MP2 correction for more. The rest of the crystal stays in RPA+.", "known_error": "It wasn't checked on this sort of defect, and was no nearer than r²SCAN to other guests' measured barriers. A larger region or more virtual orbitals moved it by up to 0.03 eV in five simple closed-shell hops.", "doubts": ["Some of these results are doubtful; see the notes after them."], "barrier_eV": 3.13, "each_run_with_its_scf_and_rpa": ["93.5 minutes on 60 vCPUs, with 53 GiB", "59.7 minutes on 60 vCPUs, with 53 GiB"], "notes_on_the_results": {"doubts": ["It changes RPA+ by unusually much, and no larger region or basis confirmed that."]}}], "warnings_in_those_runs": {"correlation_precision": "With these settings, the correlated method runs partly below double precision."}, "structures": {"about": "r²SCAN's places in the smaller cell, in Å, of the atoms near the change, at the minimum and then at the saddle, where like atoms are paired by nearness. The saddle needn't lie beside the minimum, so the arrows needn't show a single hop, and an atom's periodic image may be nearer to the guest than the place that is shown. A star marks CCSD(T)'s region.", "unit_cell_ang": [[4.356, 0.0, 0.0], [0.0, 4.356, 0.0], [0.0, 0.0, 4.356]], "supercell_ang": [[0.0, 8.713, 8.713], [8.713, 0.0, 8.713], [8.713, 8.713, 0.0]], "atoms": ["Fe* 0.00 0.00 0.00 → -0.75 -0.50 0.58", "C* -1.06 -1.06 -1.08 → -0.86 -1.25 -1.17", "C* -1.06 1.24 1.23 → -1.05 1.32 1.26", "Si* -2.21 0.13 0.12 → -2.46 0.43 0.18", "C* 1.23 1.23 -1.06 → 1.15 1.15 -0.99", "C* 1.24 -1.06 1.23 → 1.20 -1.04 1.18", "Si* 0.08 0.08 2.31 → 0.16 0.12 2.41", "Si* 0.13 -2.21 0.12 → 0.16 -2.33 -0.02", "Si* 0.12 0.12 -2.23 → 0.09 0.02 -2.11", "Si* 0.08 2.32 0.07 → 0.07 2.29 0.08", "Si* 2.33 0.07 0.07 → 2.27 0.06 0.08", "C -3.21 -1.02 1.18 → -3.23 -0.98 1.17", "Si -2.10 -2.10 2.25 → -2.04 -2.08 2.20", "C -1.02 -1.02 3.35 → -0.99 -1.00 3.37", "C -1.02 -3.21 1.18 → -0.98 -3.28 1.15"]}, "run_times": ["r²SCAN single point, in the DFT code, 2 runs (129 atoms): 15 to 18 s each on 16 vCPUs (AMD EPYC).", "HSE06 single point, in the DFT code, 2 runs (129 atoms): 87 to 166 s each on 16 vCPUs (AMD EPYC).", "RPA+ single point on r²SCAN's orbitals, in the DFT code, 2 runs (129 atoms): 1,855 to 1,859 s each on 32 vCPUs (AMD EPYC).", "RPA+ single point on HSE06's orbitals, in the DFT code, with no result, 2 runs (129 atoms): 822 to 1,059 s each on 32 vCPUs (AMD EPYC).", "RPA+ single point on HSE06's orbitals, in the DFT code, 2 runs (129 atoms): 2,829 to 3,318 s each on 60 vCPUs (Intel Xeon).", "CCSD(T) within RPA+ single point on HSE06's orbitals, in the DFT code, with no result, 2 runs (129 atoms): 880 to 995 s each on 32 vCPUs (AMD EPYC).", "CCSD(T) within RPA+ single point on HSE06's orbitals, in the DFT code, 2 runs (129 atoms): 3,583 to 5,612 s each on 60 vCPUs (AMD EPYC, Intel Xeon)."]}